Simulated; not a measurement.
{"formula": "BaTe3", "space_group": "P-42_1m", "property": "second-order optical susceptibility", "method": {"name": "r²SCAN perturbation theory to third order, for the electrons at low frequency with the ions held, on the structure from r²SCAN+rVV10", "program": "The DFT code, with our own scripts for the figures over directions", "known_error": "In our tests on CdTe, ZnGeP₂, GaAs and ZnO, whose gaps in r²SCAN are under 1.5 eV, the largest entries were 1.2, 1.2, 1.35 and 3.2 times those measured with infrared light (ZnO's by Zu et al., arXiv:2304.14532), and a smaller entry was far rougher."}, "notes": ["The response has local fields but no excitons, and keeps r²SCAN's own gap, which is about 1.2 eV on its k-mesh, though a mesh can miss the band edges.", "d is half of χ⁽²⁾, in Voigt's notation with x, y and z along a, b and c. Symmetry, and Kleinman's at low frequency, gives the entries that aren't listed, and all change sign in the inverted crystal.", "A powder's d is Kurtz and Perry's root mean square over orientations, which ignores phase matching. The largest d is a size, without its sign.", "The values leave out spin–orbit coupling.", "The remaining notes are on the crystal's structure and ground state.", "Without spin–orbit coupling, a narrow gap in r²SCAN+rVV10 of a compound of Sb, Te, Hg or Tl can be too wide as well as too narrow."], "values": {"powder_d_pm_per_V": 43.7, "largest_d_with_pump_and_harmonic_polarised_alike_pm_per_V": 59.7, "light_polarised_for_that_d": "at θ = 55° from z and φ = 45° from x", "d_pm_per_V": {"d14": -51.7}, "refractive_indices_for_light_polarised": {"across c": 3.251, "along c": 3.554}, "miller_ratio_pm_per_V": 0.04}, "structure": {"cell": {"a": 7.967, "c": 4.415}, "sites": [["Ba", "2a", 0, 0, 0], ["Te", "2c", 0, 0.5, 0.1175], ["Te", "4e", 0.2001, 0.7001, 0.4961]], "relaxed_in": "r²SCAN+rVV10", "starting_structure": "a calculated one from the Materials Project"}, "ground_state": {"method": "r²SCAN+rVV10", "program": "dft", "energy_above_hull_meV_per_atom": 0, "magnetic_order": "none"}, "notes_on_the_results": {"notes": ["Miller's ratio is the powder's d over the cube of the mean linear susceptibility. The run bounds its own numerical error at 0.36 pm/V in an entry of d."]}, "run_times": {"this_property": ["r²SCAN DFPT Raman tensors and χ⁽²⁾ with their ground state (8 atoms, 45 k-points, 360-point k-mesh for the density and further k-points of its own for the field's response): 3.9 min on 16 vCPUs (AMD EPYC)."]}}